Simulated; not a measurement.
{"series": "Capture at the levels of W_Hf–v_O in monoclinic HfO₂", "what_changes": "the charge", "about": "These values are gathered from the members' own records, and the series may have further members that aren't given here. A pair of members is compared in the methods that have both. The methods disagree on it if two put it in opposite orders, each by more than any stated margin, and it's otherwise too close to tell if one is within that margin. Signs are counted likewise. A percentage is null where the mean size is within the margin. Agreement between methods doesn't show that they're right.", "quantities": [{"quantity": "the level above the valence band, in eV", "methods_and_checks": ["DFT, in supercells of 120 to 224 sites, with the screened hybrid HSE06, r²SCAN with 1/ε∞ of exact exchange (DD-r²SCAN), the middle-range hybrid HISS and plain r²SCAN. Each has its own band edges and its own curves, along the line between the two charges' minima. A small v is a vacancy. HSE06's levels passed their lab check, missing 55 measured ones, mostly in Si, Ge and GaN, by 0.13 eV on average (10% of the gap), while HISS's and r²SCAN's failed it. HSE06's differences within a host missed by 0.14 eV, nearly their own mean size, its only three in oxides were about 0.4 eV too shallow, and no gate oxide or silicon nitride was checked."], "members": [{"member": "(+3/+2)", "note": "It lies on site 2 of O's 2 kinds (3 Hf at a mean 2.08 Å in the crystal). Its own record has further notes. Its +2 is a form that was reached from a neighbouring charge, 0.24 eV (4% of the gap) under the search's, and other members may have such a form uncounted.", "HSE06": 2.9, "DD-r²SCAN": 3.22, "HISS": 3.31, "r²SCAN": 2.22}, {"member": "(+1/0)", "note": "It lies on site 1 of O's 2 kinds (4 Hf at a mean 2.20 Å in the crystal).", "HSE06": 3.75, "DD-r²SCAN": 4.09, "HISS": 4.24, "r²SCAN": 3.03}, {"member": "(-1/-2)", "note": "It lies on site 2 of O's 2 kinds (3 Hf at a mean 2.08 Å in the crystal). Its own record has further notes.", "HSE06": 4.88, "DD-r²SCAN": 5.43, "HISS": 5.68, "r²SCAN": 4.01}, {"member": "(-2/-3)", "note": "It lies on site 2 of O's 2 kinds (3 Hf at a mean 2.08 Å in the crystal). Its own record has further notes.", "HSE06": 5.01, "DD-r²SCAN": 5.57, "HISS": 5.83, "r²SCAN": 4.16}], "agreement": {"margin": 0.03, "all methods": {"on_each_member's_sign": {"agree": 4, "disagree": 0}, "on_each_pair's_order": {"agree": 6, "disagree": 0}}, "DD-r²SCAN against HSE06": {"on_each_member's_sign": {"agree": 4, "disagree": 0}, "on_each_pair's_order": {"agree": 6, "disagree": 0}, "mean_difference": 0.443, "mean_absolute_difference_as_percent_of_the_mean_size": 10.7, "mean_absolute_difference_in_changes_between_members_as_percent_of_their_mean_size": 12.5}, "HISS against HSE06": {"on_each_member's_sign": {"agree": 4, "disagree": 0}, "on_each_pair's_order": {"agree": 6, "disagree": 0}, "mean_difference": 0.63, "mean_absolute_difference_as_percent_of_the_mean_size": 15.2, "mean_absolute_difference_in_changes_between_members_as_percent_of_their_mean_size": 20.6}, "r²SCAN against HSE06": {"on_each_member's_sign": {"agree": 4, "disagree": 0}, "on_each_pair's_order": {"agree": 6, "disagree": 0}, "mean_difference": -0.78, "mean_absolute_difference_as_percent_of_the_mean_size": 18.9, "mean_absolute_difference_in_changes_between_members_as_percent_of_their_mean_size": 9.4}}}, {"quantity": "the mean of the two charges' relaxation energies, in eV", "methods_and_checks": ["DFT, in supercells of 120 to 224 sites, with the screened hybrid HSE06, r²SCAN with 1/ε∞ of exact exchange (DD-r²SCAN), the middle-range hybrid HISS and plain r²SCAN. Each has its own band edges and its own curves, along the line between the two charges' minima. A small v is a vacancy. These missed their lab check: 20 in HSE06, mostly in GaN, were too large by 0.17 eV on average (53% of their mean), as an offset and not a factor, though changes within a host were good to 28%."], "members": [{"member": "(+3/+2)", "note": "It lies on site 2 of O's 2 kinds (3 Hf at a mean 2.08 Å in the crystal). Its own record has further notes. Its +2 is a form that was reached from a neighbouring charge, 0.24 eV (4% of the gap) under the search's, and other members may have such a form uncounted.", "HSE06": 1.05, "HISS": 1.15, "r²SCAN": 0.96}, {"member": "(+1/0)", "note": "It lies on site 1 of O's 2 kinds (4 Hf at a mean 2.20 Å in the crystal).", "HSE06": 0.85, "DD-r²SCAN": 0.88, "HISS": 0.9, "r²SCAN": 0.8}, {"member": "(-1/-2)", "note": "It lies on site 2 of O's 2 kinds (3 Hf at a mean 2.08 Å in the crystal). Its own record has further notes.", "HSE06": 0.99, "DD-r²SCAN": 1.03, "r²SCAN": 0.89}, {"member": "(-2/-3)", "note": "It lies on site 2 of O's 2 kinds (3 Hf at a mean 2.08 Å in the crystal). Its own record has further notes.", "HSE06": 0.77, "DD-r²SCAN": 0.81, "HISS": 0.84, "r²SCAN": 0.71}]}, {"quantity": "the classical barrier to capturing an electron, in eV, where the level is in the gap and the curves give one under 2.5", "methods_and_checks": ["DFT, in supercells of 120 to 224 sites, with the screened hybrid HSE06, r²SCAN with 1/ε∞ of exact exchange (DD-r²SCAN), the middle-range hybrid HISS and plain r²SCAN. Each has its own band edges and its own curves, along the line between the two charges' minima. A small v is a vacancy. These missed their lab check: half of 16 in HSE06 were 0.12 to 2.3 eV where the measured activation energy is under 0.09, so a high one doesn't show that the real capture is slow."], "members": [{"member": "(+3/+2)", "note": "It lies on site 2 of O's 2 kinds (3 Hf at a mean 2.08 Å in the crystal). Its own record has further notes. Its +2 is a form that was reached from a neighbouring charge, 0.24 eV (4% of the gap) under the search's, and other members may have such a form uncounted. DD-r²SCAN's and HISS's rest on an extended curve."}, {"member": "(+1/0)", "note": "It lies on site 1 of O's 2 kinds (4 Hf at a mean 2.20 Å in the crystal)."}, {"member": "(-1/-2)", "note": "It lies on site 2 of O's 2 kinds (3 Hf at a mean 2.08 Å in the crystal). Its own record has further notes. HSE06's, DD-r²SCAN's, HISS's and r²SCAN's rest on an extended curve.", "HSE06": 0.01, "DD-r²SCAN": 0.0, "HISS": 0.01, "r²SCAN": 0.03}, {"member": "(-2/-3)", "note": "It lies on site 2 of O's 2 kinds (3 Hf at a mean 2.08 Å in the crystal). Its own record has further notes.", "HSE06": 0.0, "DD-r²SCAN": 0.01, "HISS": 0.0, "r²SCAN": 0.03}]}, {"quantity": "the classical barrier to capturing a hole, in eV, where the level is in the gap and the curves give one under 2.5", "methods_and_checks": ["DFT, in supercells of 120 to 224 sites, with the screened hybrid HSE06, r²SCAN with 1/ε∞ of exact exchange (DD-r²SCAN), the middle-range hybrid HISS and plain r²SCAN. Each has its own band edges and its own curves, along the line between the two charges' minima. A small v is a vacancy. These missed their lab check: half of 16 in HSE06 were 0.12 to 2.3 eV where the measured activation energy is under 0.09, so a high one doesn't show that the real capture is slow."], "members": [{"member": "(+3/+2)", "note": "It lies on site 2 of O's 2 kinds (3 Hf at a mean 2.08 Å in the crystal). Its own record has further notes. Its +2 is a form that was reached from a neighbouring charge, 0.24 eV (4% of the gap) under the search's, and other members may have such a form uncounted."}, {"member": "(+1/0)", "note": "It lies on site 1 of O's 2 kinds (4 Hf at a mean 2.20 Å in the crystal). HSE06's is over 2.5. r²SCAN's rests on an extended curve."}, {"member": "(-1/-2)", "note": "It lies on site 2 of O's 2 kinds (3 Hf at a mean 2.08 Å in the crystal). Its own record has further notes. HSE06's is over 2.5."}, {"member": "(-2/-3)", "note": "It lies on site 2 of O's 2 kinds (3 Hf at a mean 2.08 Å in the crystal). Its own record has further notes. HSE06's is over 2.5."}]}]}